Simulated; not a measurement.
{"formula": "Bi2TeS2", "space_group": "R3m", "property": "point defect", "of": {"defect": "Te on S's site", "site": ["S", "3a", 0, 0, 0.829]}, "method": {"name": "HSE06 supercell at one k-point, with the atoms held where r²SCAN+rVV10 left them after a search in PBEsol, and corrected for its size", "program": "VASP 6.6.1, with our DFT code for the band gap and the permittivities, our DFT code for the step to the valence-band top, and pydefect 0.10.1 for the correction", "known_error": "This sort of defect wasn't checked systematically, but donors' levels deeper than 0.1 eV were 0.3 eV from measured ones on average, and anion vacancies' 0.5 eV. Any check of this hybrid's levels against measurement, here or in the notes, used r²SCAN's step from the supercell's highest filled level to the valence-band top. None was repeated with the hybrid's own step, which is used here. That step is calculated in our DFT code, and is taken to be the same in VASP."}, "notes": ["Charges from +2 to −2 were calculated, in a supercell of 50 atoms whose images lie 10.9 Å apart. There, at one mean-value k-point, away from Γ, VASP relaxed 17 defect structures with PBEsol, and then, with r²SCAN+rVV10, the best at each charge that the defect held. A relaxation stops, often at its first step in the second functional, once it is predicted to gain under 4 meV more in the first or 8 meV in the second, and that gain is counted. One that runs out of steps may have up to 50 meV left. The size correction (after Kumagai and Oba) uses a static permittivity of 14 to 89 by axis. Of two sites it is on the one that is lowest at a charge of 0, by 0.44 eV in PBEsol. Its other charges were started only there, and on another site its levels may differ.", "An electron that might trap itself beside it wasn't sought. Only the nearest neighbours are listed, so longer bonds may be left out.", "The remaining notes are on the crystal's structure and ground state.", "The ground state's two gaps alone don't show whether spin–orbit coupling has inverted the bands.", "Without spin–orbit coupling, the gap in r²SCAN+rVV10 of a compound of Pb, Bi or Po can be far wider than the real one, as it is in PbTe and Bi₂Te₃.", "With spin–orbit coupling a gap in r²SCAN+rVV10 is usually too narrow, unless the bands are inverted, so it needn't be nearer the real one than the gap without."], "caution": "Some of these results are doubtful; see the notes after them.", "structure": {"cell": {"a": 4.135, "c": 29.173}, "sites": [["Bi", "3a", 0, 0, 0], ["Bi", "3a", 0, 0, 0.2097], ["Te", "3a", 0, 0, 0.3957], ["S", "3a", 0, 0, 0.6035], ["S", "3a", 0, 0, 0.829]], "relaxed_in": "r²SCAN+rVV10", "starting_structure": "a calculated one, made by putting other elements into a structure from the Materials Project or the Crystallography Open Database and relaxing it with the learned potential PET-OMat"}, "values": {"host_band_gap_eV": 1.16, "stable_charges": [2, 0], "transition_levels": [{"charges": "+2/0", "above_valence_band_eV": null, "below_conduction_band_eV": null}]}, "ground_state": {"method": "r²SCAN+rVV10", "program": "our DFT code", "energy_above_hull_meV_per_atom": 21, "magnetic_order": "none"}, "notes_on_the_results": {"notes": ["VASP then ran HSE06 on three of the defect's structures and on the perfect cell, with the atoms held. Those are the states that were stable in r²SCAN or might become so, and the hybrid hasn't tested any other charge. The valence-band top is the perfect cell's highest level, moved by HSE06's own step from its k-point to the true top, and the gap of 1.2 eV is HSE06's by our DFT code. These values leave out spin–orbit coupling, which narrows the ground state's gap by 0.73 eV. The step from the perfect cell's highest filled level to the valence-band top is 0.23 eV, by two HSE06 runs in our DFT code on r²SCAN+rVV10's structures: the perfect supercell at its one k-point, and the crystal's own cell on a k-mesh. Having only one k-point shifts that level, usually downwards through the exact exchange, and counting the step from it cancels that error.", "As the Fermi level rises through the gap, the defect's charge goes from +2 to 0. No negative state was found to be stable in the gap.", "At a charge of 0, it has 3 Bi at 3.01 to 3.04 Å and 3 Te at 3.59 Å, where S had 3 Bi at 2.76 Å and 3 Te at 3.77 Å, and lies 0.3 Å off the site. At a charge of +2, it has 1 Te at 2.81 Å and 2 Bi at 3.11 Å, where S had 3 Bi at 2.76 Å (of which 1 Bi is now 3.52 Å away), and lies 0.7 Å off the site.", "That near the valence-band top, and at so high a charge, (+2/0) may not lie in the gap at all, given the error of the correction for the cell's size.", "With two or more holes, this defect may have a lower structure than the search found, since the atoms around it can then bond or move in more ways than were tried. So the values that this is likeliest to change aren't given, and the others are for the structures that were found."]}, "run_times": {"this_property": ["Our DFT code, r²SCAN single point, 2 runs (5 atoms): 4 s (100 k-points) and 9 s (338 k-points) on 4 vCPUs.", "Our DFT code, r²SCAN single point with band energies, 3 runs (5 atoms): from 5 s (200 k-points, bands at 7 k-points) to 20 s (200 k-points, bands at 104 k-points) on 4 vCPUs (Intel Xeon), summing to 31 s.", "Our DFT code, HSE06 single point with band energies (5 atoms, 121 k-points, bands at 4 k-points): 70 s on 16 vCPUs (Intel Xeon).", "Our DFT code, r²SCAN DFPT Γ-point phonons, permittivity and Born charges with their ground state (5 atoms, 200 k-points, 675-point k-mesh for the density and further k-points of its own for the field's response): 1.7 min on 4 vCPUs (AMD EPYC).", "pydefect, finite-size charge corrections, 17 runs: 2 to 4 s each on 4 vCPUs (AMD EPYC), summing to 47 s.", "Our DFT code, HSE06 single point of the perfect supercell for the step to the valence-band top (50 atoms, 1 k-point): 48 s on 16 vCPUs (Intel Xeon).", "Our DFT code, HSE06 single point with band edges for the step to the valence-band top (5 atoms, 147 k-points): 40 s on 16 vCPUs (Intel Xeon).", "Its runs, timed or not, include those on the perfect crystal, and the semilocal search for the defect's structures."]}}